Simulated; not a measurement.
{"formula": "Ba3Nb2O8", "space_group": "R-3m", "property": "pair of antisites", "of": {"defect": "Ba and Nb on each other's sites", "charge": 0}, "method": {"name": "r²SCAN supercell, relaxed in a fixed cell", "program": "dft", "known_error": "It wasn't checked against measurement; in seven tests a larger cell changed it by up to 0.34 eV, and may change it by more where the two atoms aren't neighbours or leave their sites."}, "notes": ["Only the neutral defect was calculated, though in a crystal with a gap a charged one may cost less.", "An element's sites are numbered in the order in which the structure lists them.", "The remaining notes are on the crystal's structure and ground state.", "In a wide-gap oxide of Ti, V, Nb, Ta, Mo or W, the gap in r²SCAN is typically 0 to 15% below the measured edge of absorption, by our tests."], "values": {"energy_to_exchange_two_nearby_atoms_eV": null}, "structure": {"cell": {"a": 6.06, "c": 21.367}, "sites": [["Ba", "3a", 0, 0, 0], ["Ba", "6c", 0, 0, 0.1993], ["Nb", "6c", 0, 0, 0.4055], ["O", "6c", 0, 0, 0.3196], ["O", "18h", 0.1663, 0.8337, 0.5655]], "relaxed_in": "r²SCAN", "starting_structure": "a measured one from the Crystallography Open Database"}, "ground_state": {"method": "r²SCAN", "program": "dft", "energy_above_hull_meV_per_atom": 24, "magnetic_order": "none"}, "notes_on_the_results": {"notes": ["Its energy isn't settled. Of the 16 atoms over 5.1 Å away, it moves 5 by more than the 0.5 Å that is allowed. The largest such move is O's 1.03 Å, so the supercell may be too small for it, or the crystal unstable. In a supercell of 65 atoms that repeats every 10.0 Å, the calculation gave 4.11 eV for the exchange of Ba2–Nb (3.74 Å). The swap is set against the supercell relaxed without it, which lies 0.03 eV under the undistorted crystal. A lone swap's energy in this crystal may be very different, so nothing here counts as a value. A learned potential (PET-OMat) finds the crystal itself ready to distort, as DFT does, so DFT started from the undistorted crystal. Other minima weren't looked for, and one may be lower."]}, "run_times": {"this_property": ["The learned potential PET-OMat, relaxations of a supercell with an antisite pair (65 atoms, 2 defect positions): 77 s on 16 vCPUs (AMD EPYC).", "r²SCAN relaxation in a fixed cell, 3 runs (65 atoms, 8 k-points): from 60 s (11 steps) to 2.3 min (29 steps) on 16 vCPUs (AMD EPYC), summing to 5.3 min.", "r²SCAN single point, 6 runs (65 atoms): from 33 s (8 k-points, spin-polarised) to 39 s (18 k-points) on 16 vCPUs (AMD EPYC), summing to 3.6 min.", "r²SCAN single point, 2 runs (13 atoms): 10 s (90 k-points) and 10 s (40 k-points) on 4 vCPUs.", "Together these used 2.8 vCPU-hours.", "Its runs, timed or not, include those on the perfect crystal."]}}